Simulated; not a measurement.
{"formula": "BaPtSb2", "space_group": "Cmcm", "property": "plasma frequency and Fermi velocity", "method": {"name": "r²SCAN+rVV10", "program": "The DFT code and BoltzTraP2 26.3.1", "known_error": "In our tests on 28 metals, its plasma frequencies missed the measured ones by 13% in the median and were mostly too high, most of all in the magnets Fe and FeSn, at 1.7 and 2.6 times the measured."}, "notes": ["BoltzTraP2 interpolated the bands from 432 irreducible k-points. The sums over the Fermi surface are at 300 K, without spin–orbit coupling. The plasma frequency is Drude's, unscreened. All electrons are taken to have one mean free path λ, which isn't calculated. Correlations that make electrons heavier are left out."], "structure": {"cell": {"a": 4.872, "b": 18.356, "c": 4.978}, "sites": [["Ba", "4c", 0, 0.1063, 0.25], ["Pt", "4c", 0, 0.3115, 0.25], ["Sb", "4c", 0, 0.4574, 0.25], ["Sb", "4c", 0, 0.7482, 0.25]], "relaxed_in": "r²SCAN+rVV10", "starting_structure": "a calculated one, made by putting other elements into a structure from the Materials Project or the Crystallography Open Database and relaxing it with the learned potential PET-OMat"}, "values": {"plasma_frequency_eV": 3.84, "rms_fermi_velocity_1e5_m_per_s": 7.27, "resistivity_times_mean_free_path_1e-16_ohm_m2": 25.1, "lowest_plasma_frequency_eV": 2.27, "highest_plasma_frequency_eV": 4.63, "resistivity_times_mean_free_path_along_best_axis_1e-16_ohm_m2": 17.8, "resistivity_times_mean_free_path_along_worst_axis_1e-16_ohm_m2": 59.3}, "ground_state": {"method": "r²SCAN+rVV10", "program": "dft", "energy_above_hull_meV_per_atom": 0, "magnetic_order": "none"}, "notes_on_the_results": {"notes": ["The plasma frequency is 4.63 eV along c, 4.20 along a and 2.27 along b, with a root mean square of 3.84. On their own k-mesh, these sums have 0.30 states per eV and atom at the Fermi level.", "The resistivity times λ is 17.8 × 10⁻¹⁶ Ω m² along c, 21.6 along a and 59.3 along b, with a harmonic mean of 25.1."]}, "run_times": {"this_property": ["r²SCAN+rVV10 single point with band energies, 5 runs (8 atoms, 216 k-points): from 10 s (bands at 68 k-points) to 16 s (bands at 320 k-points) on 16 vCPUs (AMD EPYC), summing to 64 s.", "BoltzTraP2, band interpolation and Boltzmann transport, 3 runs (8 atoms, 4 bands): from 4 s (68 irreducible k-points) to 5 s (432 irreducible k-points) on 4 vCPUs (Intel Xeon), summing to 13 s.", "Together these used 18 vCPU-minutes."]}}